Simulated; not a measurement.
{"formula": "Li2MgZrO4", "space_group": "I-4m2", "property": "refractive index and optical absorption", "method": {"name": "r²SCAN by independent particles, moved to HSE06's gap, without excitons, local fields, phonons or spin–orbit coupling", "program": "dft", "known_error": "In our tests on 54 crystals with direct gaps over 1.2 eV, it missed the refractive index measured below the gap by 3% on average, while Abbe numbers were about a quarter too high, and absorption near the edge was often only half the measured."}, "notes": ["The remaining notes are on the crystal's structure and ground state.", "The gap in r²SCAN is typically 20 to 30% too narrow, by our tests."], "values": {"refractive_index_at_long_wavelengths": 1.87, "electronic_permittivity": 3.5, "refractive_index_at_589_nm": 1.9, "refractive_index_at_589_nm_by_polarisation": {"across c": 1.87, "along c": 1.95}, "birefringence_at_long_wavelengths": 0.076, "birefringence_at_589_nm": 0.081, "abbe_number": 44, "onset_of_direct_absorption_at_1_per_μm_eV": 6.03, "onset_above_band_gap_eV": 1.32, "onset_of_direct_absorption_at_10_per_μm_eV": 6.51, "direct_absorption_at_589_nm_per_μm": 0, "efficiency_of_an_ideal_solar_cell_0.5_μm_thick_by_direct_absorption_percent": 0.0}, "structure": {"cell": {"a": 4.209, "c": 8.955}, "sites": [["Li", "2a", 0, 0, 0], ["Li", "2c", 0, 0.5, 0.25], ["Mg", "2b", 0, 0, 0.5], ["Zr", "2d", 0, 0.5, 0.75], ["O", "4e", 0, 0, 0.2637], ["O", "4f", 0, 0.5, 0.5186]], "relaxed_in": "r²SCAN", "starting_structure": "a calculated one from the Materials Project"}, "ground_state": {"method": "r²SCAN", "program": "dft", "energy_above_hull_meV_per_atom": 15, "magnetic_order": "none"}, "notes_on_the_results": {"notes": ["Every transition is moved up by 1.07 eV, which makes the least direct gap 4.93 eV, as in HSE06. The band gap in HSE06 is 4.71 eV, and without phonons nothing is absorbed between the two.", "The transition across r²SCAN's least direct gap, at Γ, is forbidden or nearly so: its Kane energy 2|p|²/m is under 0.01 eV. The first transition at that point whose mean Kane energy is 1 eV or more lies 1.10 eV higher.", "Direct absorption that is under 1 per μm, but can still matter in a thick piece, begins at the least direct gap of 4.93 eV.", "Some polarisation reaches 1 per μm at 6.02 eV, and at 6.54 eV all of them do, a spread of 0.53 eV. By axis, it is first reached at 6.02 eV across c and 6.54 eV along c.", "Up to 12 eV, the mean ε₂, smoothed by 0.1 eV, has peaks of 4.7 at 8.2 eV and 5.6 at 10.0 eV.", "The onsets share the error of HSE06's gap. In our tests on crystals other than halides to which it gave 4 to 6 eV, HSE06 missed 14 measured band gaps by 0.4 eV on average, nearly always too narrow, and 28 edges of absorption by as much, either way."]}, "run_times": {"this_property": ["HSE06 single point with band energies (8 atoms, 75 k-points, bands at 4 k-points): 15 s on 16 vCPUs (AMD EPYC 7R43).", "r²SCAN single point with independent-particle optics (8 atoms, 200 k-points, 100-point k-mesh for the optics, 52 bands, k·p interpolation between the k-points): 24 s on 4 vCPUs (Intel Xeon).", "r²SCAN single point with independent-particle optics (8 atoms, 200 k-points, 1 k-point for the optics, 18 empty bands): 11 s on 4 vCPUs (Intel Xeon).", "Together these used 6.3 vCPU-minutes."]}}